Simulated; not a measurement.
{"formula": "BaRh2Ge4S6", "space_group": "Pbca", "property": "electric field gradients and quadrupole couplings", "method": {"name": "r²SCAN", "program": "dft", "known_error": "In our tests on 74 crystals, 83 quadrupole couplings of various elements lay typically 10% from the measured ones, and within 25% four times in five, though small ones can be far off."}, "notes": ["The gradients are for atoms at rest. Vzz is the tensor's principal value of largest size. A coupling is the size of eQVzz/h, for the isotope's tabulated quadrupole moment Q (Stone, IAEA, INDC(NDS)-0833, 2021). A site's number counts its element's sites in the structure's order.", "The remaining notes are on the crystal's structure and ground state.", "The gap in r²SCAN is typically 20 to 30% too narrow, by our tests."], "caution": "Some of these results are doubtful; see the notes after them.", "values": {"sites": {"Ba": {"Vzz_1e21_V_per_m2": -3.37, "asymmetry": 0.36, "isotope": "137Ba", "quadrupole_coupling_size_MHz": 19.2, "highest_NQR_line_MHz": 9.83}, "Rh": {"Vzz_1e21_V_per_m2": 2.75, "asymmetry": 0.89}, "Ge1": {"Vzz_1e21_V_per_m2": -20.0, "asymmetry": 0.17, "isotope": "73Ge", "quadrupole_coupling_size_MHz": 95.0, "highest_NQR_line_MHz": 15.8}, "Ge2": {"Vzz_1e21_V_per_m2": -18.2, "asymmetry": 0.86, "isotope": "73Ge", "quadrupole_coupling_size_MHz": 86.1, "highest_NQR_line_MHz": 13.5}, "S1": {"Vzz_1e21_V_per_m2": 15.5, "asymmetry": 0.04, "Vzz_axis": "towards a neighbouring Ge", "isotope": "33S", "quadrupole_coupling_size_MHz": 26.1, "highest_NQR_line_MHz": 13.0}, "S2": {"Vzz_1e21_V_per_m2": -7.78, "asymmetry": 0.16, "Vzz_axis": "at 69° to its shortest bond (to Ge)", "isotope": "33S", "quadrupole_coupling_size_MHz": 13.1, "highest_NQR_line_MHz": 6.55}, "S3": {"Vzz_1e21_V_per_m2": 3.08, "asymmetry": 0.96, "Vzz_axis": "towards a neighbouring Ge", "isotope": "33S", "quadrupole_coupling_size_MHz": 5.18, "highest_NQR_line_MHz": 2.96}}}, "structure": {"cell": {"a": 5.93, "b": 29.333, "c": 5.989}, "sites": [["Ba", "4a", 0, 0, 0], ["Rh", "8c", 0.0126, 0.2005, 0.4953], ["Ge", "8c", 0.0815, 0.6234, 0.9187], ["Ge", "8c", 0.1101, 0.6841, 0.3799], ["S", "8c", 0.0041, 0.5516, 0.0044], ["S", "8c", 0.0119, 0.1135, 0.9625], ["S", "8c", 0.1258, 0.2233, 0.8813]], "relaxed_in": "r²SCAN", "starting_structure": "a measured one from the Crystallography Open Database"}, "ground_state": {"method": "r²SCAN", "program": "dft", "energy_above_hull_meV_per_atom": 13, "magnetic_order": "none"}, "notes_on_the_results": {"notes": ["By Löwdin's projections, S1's p orbital along the axis of Vzz holds 1.26 electrons, and the two across it 1.71 each on average; S2's p orbital along the axis of Vzz holds 1.61 electrons, and the two across it 1.41 each on average; S3's p orbital along the axis of Vzz holds 1.39 electrons, and the two across it 1.55 each on average. These counts move charge from anions to cations, so they compare only between sites with like neighbours, and to about 0.03 electron. In our tests such counts followed large changes of a gradient, but not always those of about 10%.", "Where the asymmetry is near 1, Vzz's sign and axis say little."]}, "run_times": {"this_property": ["r²SCAN single point with electric field gradients (52 atoms, 40 k-points): 33 s on 16 vCPUs (AMD EPYC).", "r²SCAN single point (52 atoms, 40 k-points): 55 s on 16 vCPUs (AMD EPYC).", "Together these used 23 vCPU-minutes."]}}